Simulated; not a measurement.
{"formula": "LiTa3O8", "space_group": "C2/c", "property": "point defect", "of": {"defect": "F on O's site", "site": ["O", "8f", 0.1461, 0.0491, 0.0639]}, "method": {"name": "r²SCAN supercell at one k-point, searched from several starting structures in PBEsol, corrected for its size, and set against HSE06's band edges, with the energies of the states that are stable or nearly so from a larger supercell of 192 atoms", "program": "VASP 6.6.1, with our DFT code for the band edges and the permittivity, and pydefect 0.10.1 for the correction", "known_error": "Twenty donors' levels were 0.15 eV from measured ones on average, but the seven deeper than 0.1 eV were 0.4 off and the worst 1.4; formation energies were 0.5 eV off for Schottky and Frenkel pairs, nearly all in halides, and a like calculation of neutral oxygen vacancies was 0.8 eV off; those tests had no larger supercell."}, "notes": ["Only the nearest neighbours are listed, so longer bonds may be left out. An element's sites are numbered in the order in which the structure lists them. In such a compound of Ta, HSE06's gap may be too wide as well as too narrow, and the levels' depths err with it. The edges' error also passes into the formation energies of charged states, and of those with a shallow or localised carrier.", "The remaining notes are on the crystal's structure and ground state.", "In a wide-gap oxide of Ti, V, Nb, Ta, Mo or W, the gap in r²SCAN is typically 0 to 15% below the measured edge of absorption, by our tests."], "caution": "Some of these results are doubtful; see the notes after them.", "values": {"host_band_gap_eV": 4.94, "stable_charges": [1, 0], "further_charges_may_be_stable": true, "transition_levels": [{"charges": "+1/0", "above_valence_band_eV": 4.6, "below_conduction_band_eV": 0.34, "kind": "electron localised at the defect"}], "formation_energy_with_fermi_level_at_valence_band_top_eV": {"+1": -3.78, "0": 0.82}, "formation_energy_with_fermi_level_in_mid_gap_eV": -1.31, "growth_for_these_energies": {"favours_the_defect": "most", "chemical_potentials_from_elements_at_0_K_eV": {"F": -4.4, "O": -4.17}, "in_equilibrium_with": ["solid LiF from the Materials Project", "solid Ta₃O₇F from the Materials Project", "solid LiTa₄O₈ (structure by analogy)"]}, "unpaired_electrons": {"+1": 0, "0": 1}, "capture_of_a_carrier": {"charge_before": 0, "captures": "hole", "zero_phonon_line_eV": 4.6, "relaxation_energy_eV": 1.07, "mean_phonon_energy_meV": 72, "huang_rhys_factor": 14.8, "classical_barrier_to_nonradiative_capture_eV": 2.92, "emission_peak_if_radiative_eV": 3.53, "emission_width_at_300_K_eV": 0.7}}, "structure": {"cell": {"a": 9.429, "b": 11.565, "c": 5.045, "beta": 90.95}, "sites": [["Li", "4e", 0, 0.1571, 0.25], ["Ta", "4e", 0, 0.6692, 0.25], ["Ta", "8f", 0.2406, 0.0868, 0.7463], ["O", "8f", 0.1167, 0.197, 0.6048], ["O", "8f", 0.1166, 0.3219, 0.0754], ["O", "8f", 0.1325, 0.4365, 0.5817], ["O", "8f", 0.1461, 0.0491, 0.0639]], "relaxed_in": "r²SCAN", "starting_structure": "a calculated one from the Materials Project"}, "ground_state": {"method": "r²SCAN", "program": "our DFT code", "energy_above_hull_meV_per_atom": 0, "magnetic_order": "none"}, "notes_on_the_results": {"notes": ["Charges from +1 to −1 were calculated, in a supercell of 96 atoms whose images lie 10.1 Å apart. There, at one mean-value k-point, away from Γ, VASP relaxed 32 defect structures with PBEsol, and then, with r²SCAN, the best at each charge that the defect held. A relaxation stops, often at its first step in the second functional, once it is predicted to gain under 4 meV more in the first or 8 meV in the second, and that gain is counted. One that runs out of steps may have up to 50 meV left. The size correction (after Kumagai and Oba) uses a static permittivity of 24 to 30 by axis. Each of three sites of O had its own search through the charges. The numbers here are for the site O4, on which the defect costs least in r²SCAN, to within 0.05 eV, at a charge of 0. Of the four sites that O has, only three were calculated.", "Aligned by the mean electrostatic potential, HSE06's valence-band top lies 0.70 eV below r²SCAN's, and its conduction-band bottom 0.33 eV above r²SCAN's, whose gap is 3.91 eV with the supercell's settings. These values leave out spin–orbit coupling, which narrows the ground state's gap by 0.03 eV. Unless it is said below, a deep level stays put while those edges move, so its depth changes by that edge's shift.", "With r²SCAN, VASP also relaxed the states that are stable or nearly so in a larger supercell, of 192 atoms whose images lie 13.7 Å apart, and corrected them likewise. That changed their energies by +0.02 eV at +1 and +0.01 eV at 0 with the electron trapped. The results include those changes, while the structures, the relaxation that follows a capture and any other state's energy are the first cell's. Counting from the valence-band top, the first cell alone gave (+1/0) at 4.61 eV.", "At the level (+1/0) the electron is localised on a single Ta (one with 1 F and 5 O neighbours). Its energy is taken from the orbital that it fills, in the distorted cell with that orbital empty, since r²SCAN would spread it out, and moves with the conduction-band bottom from r²SCAN to HSE06. It isn't known whether the defect can turn negative, since no starting structure put a second electron into the first one's distortion.", "At a charge of +1, it has 2 Ta at 2.08 to 2.21 Å and 1 Li at 2.19 Å, where O had 2 Ta at 1.90 to 2.02 Å and 1 Li at 2.09 Å. At a charge of 0 the defect has the localised electron. 51% of its orbital is on one Ta, with 18% on another Ta nearby. The first Ta's 5 bonds to O, of 1.86 to 2.22 Å, lengthen by between 0.00 and 0.09 Å, and its bond to F, of 2.08 Å, lengthens by 0.03 Å.", "At a charge of 0 the defect can capture a hole from the valence-band top, which frees 4.60 eV. The atoms then move, by 3.2 amu^½ Å in mass-weighted distance, and give 1.07 eV to phonons, so the emission peaks at 3.53 eV. Of that relaxation, 0.31 eV is the correction for the cell's size, mostly for the ions' polarisation beyond it. The motion and its forces are only those within the cell. By the forces that set off that motion, the phonons' mean energy is 72 meV, and so the Huang–Rhys factor is 15. That makes the band 0.65 eV wide at half its height in the cold, and 0.70 eV at 300 K. The two states' parabolas cross 2.9 eV up, which is the classical barrier to capture without light. Any error in HSE06's gap passes into these energies. Stiff modes rule the phonons' mean energy, so the Huang–Rhys factor is a lower bound. The hole is taken from its band's edge, though by this method it first traps itself in this crystal, by 0.77 eV, which would lower the zero-phonon line by as much. In our tests in GaN, this method's emission peaks were 0.15 to 0.9 eV too low.", "At a charge of −1 the extra electrons spread widely from each of the search's usual starting structures that settled in PBEsol, whose conduction band lies too low. So four distorted starting structures were relaxed again at a k-point where that band lies 0.20 eV higher. None gave a settled structure with those electrons localised in the gap. A DX centre isn't ruled out.", "The levels on the other sites are only for information, and are from r²SCAN's energies in the first supercell, counted from HSE06's valence-band top. On O2 it costs 0.02 eV more in mid-gap, and has (+1/0) at 4.58 eV. On O1 it costs 0.35 eV more in mid-gap, and has (+1/0) at 4.58 eV.", "By this method an electron also traps itself in the perfect crystal, by perhaps 0.16 eV, so no more than the rest of its depth binds it to the defect.", "F₂ and O₂ are taken as no richer than at 1000 K and 1 bar, and all else is at 0 K. With the Fermi level less than 3.78 eV above the valence-band top its energy is below zero, so it would form until it had pushed the Fermi level back."]}, "run_times": {"this_property": ["Our DFT code, r²SCAN single point (24 atoms, 36 k-points): 7 s on 4 vCPUs (AMD EPYC 9R45).", "Our DFT code, HSE06 single point with band energies (24 atoms, 24 k-points, bands at 6 k-points): 64 s on 16 vCPUs (AMD EPYC).", "Our DFT code, r²SCAN single point with band energies (24 atoms, 90 k-points, bands at 4 k-points): 7 s on 16 vCPUs (AMD EPYC).", "Our DFT code, r²SCAN DFPT Γ-point phonons, permittivity and Born charges with their ground state (24 atoms, 36 k-points, further k-points of its own for the field's response): 52 s on 16 vCPUs (AMD EPYC).", "pydefect, finite-size charge corrections, 47 runs: 2 to 4 s each on 4 vCPUs, summing to 1.8 min.", "Its runs, timed or not, include those on the perfect crystal, and any on an element, but not those behind its hull of competing phases."]}}